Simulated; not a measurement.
{"formula": "Ba2Pd2Al", "space_group": "C2/c", "property": "Bader charges", "method": {"name": "r²SCAN, with Bader's analysis of the density", "program": "our DFT code", "known_error": "In our tests on over 100 crystals, our DFT code's and VASP's mean charges of an element differed by 0.01 e in the median, and by about 0.3 e at most, in perchlorates, where our DFT code's match a calculation with all the electrons."}, "notes": ["A Bader charge is not an oxidation state: in a salt it's usually smaller, and in an alloy it also counts how the atoms share the space.", "Our own script averages the atoms' charges, and gives any maximum of the density on a bond between two like atoms of a non-metal or metalloid to those atoms.", "Electrons between the atoms, as in an electride, count as an atom's unless the density has a maximum there."], "caution": "The crystal's structure or ground state is in some doubt; see the notes after the results.", "values": {"mean_charges_e": {"Ba": 1.13, "Pd": -1.5, "Al": 0.75}, "mean_basin_volumes_Å3": {"Ba": 28.4, "Pd": 30.1, "Al": 19.0}}, "structure": {"cell": {"a": 10.845, "b": 6.369, "c": 8.095, "beta": 103.2}, "sites": [["Ba", "8f", 0.1509, 0.1268, 0.1477], ["Pd", "8f", 0.1165, 0.3774, 0.5073], ["Al", "4e", 0, 0.6019, 0.25]], "relaxed_in": "r²SCAN", "starting_structure": "a calculated one from the Alexandria database"}, "ground_state": {"method": "r²SCAN", "program": "our DFT code", "energy_above_hull_meV_per_atom": 29, "magnetic_order": "none"}, "notes_on_the_results": {"notes": ["The remaining notes are on the crystal's structure and ground state.", "Another structure of this formula, one from Alexandria in space group R-3m, lies 17 meV per atom below the crystal."]}, "run_times": {"this_property": ["Our DFT code, r²SCAN single point with Bader charges (10 atoms, 384 k-points): 22 s on 16 vCPUs (Intel Xeon)."]}}